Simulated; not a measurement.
{"series": "Capture at the (-2/-3) level of F_O in monoclinic HfO₂, alone and with a neighbouring defect", "what_changes": "the neighbour", "about": "These values are gathered from the members' own records, and the series may have further members that aren't given here. A pair of members is compared in the methods that have both. The methods disagree on it if two put it in opposite orders, each by more than any stated margin, and it's otherwise too close to tell if one is within that margin. Signs are counted likewise. A percentage is null where the mean size is within the margin. Agreement between methods doesn't show that they're right.", "quantities": [{"quantity": "the level above the valence band, in eV", "methods_and_checks": ["DFT, in supercells of 120 to 224 sites, with the screened hybrid HSE06, r²SCAN with 1/ε∞ of exact exchange (DD-r²SCAN), the middle-range hybrid HISS and plain r²SCAN. Each has its own band edges and its own curves, along the line between the two charges' minima. A small v is a vacancy. HSE06's levels passed their lab check, missing 55 measured ones, mostly in Si, Ge and GaN, by 0.13 eV on average (10% of the gap), while HISS's and r²SCAN's failed it. HSE06's differences within a host missed by 0.14 eV, nearly their own mean size, its only three in oxides were about 0.4 eV too shallow, and no gate oxide or silicon nitride was checked."], "members": [{"member": "F_O–v_Hf", "note": "It lies on site 2 of O's 2 kinds (3 Hf at a mean 2.08 Å in the crystal). -2 is never the stable charge. Its own record has further notes.", "HSE06": 1.74, "DD-r²SCAN": 2.25, "HISS": 2.35, "r²SCAN": 0.99}, {"member": "F_O–Nb_Hf", "note": "It lies on site 1 of O's 2 kinds (4 Hf at a mean 2.20 Å in the crystal). -2 is never the stable charge. Its own record has further notes. In F_O–Nb_Hf(-2), F has left its site. In F_O–Nb_Hf(-3), F has left its site. It's outside the gap in r²SCAN.", "HSE06": 5.52, "DD-r²SCAN": 6.08, "HISS": 6.35, "r²SCAN": 4.62}, {"member": "Ba_Hf–F_O", "note": "It lies on site 2 of O's 2 kinds (3 Hf at a mean 2.08 Å in the crystal). -2 is never the stable charge. Its own record has further notes. In Ba_Hf–F_O(-2), F has left its site. In Ba_Hf–F_O(-3), F has left its site. It's outside the gap in r²SCAN.", "HSE06": 5.54, "DD-r²SCAN": 6.09, "HISS": 6.31, "r²SCAN": 4.7}], "agreement": {"margin": 0.03, "all methods": {"on_each_member's_sign": {"agree": 3, "disagree": 0}, "on_each_pair's_order": {"agree": 2, "disagree": 1}}, "DD-r²SCAN against HSE06": {"on_each_member's_sign": {"agree": 3, "disagree": 0}, "on_each_pair's_order": {"agree": 2, "disagree": 0, "too_close_to_tell": 1}, "mean_difference": 0.54, "mean_absolute_difference_as_percent_of_the_mean_size": 12.7, "mean_absolute_difference_in_changes_between_members_as_percent_of_their_mean_size": 1.3}, "HISS against HSE06": {"on_each_member's_sign": {"agree": 3, "disagree": 0}, "on_each_pair's_order": {"agree": 2, "disagree": 0, "too_close_to_tell": 1}, "mean_difference": 0.737, "mean_absolute_difference_as_percent_of_the_mean_size": 17.3, "mean_absolute_difference_in_changes_between_members_as_percent_of_their_mean_size": 5.8}, "r²SCAN against HSE06": {"on_each_member's_sign": {"agree": 3, "disagree": 0}, "on_each_pair's_order": {"agree": 2, "disagree": 0, "too_close_to_tell": 1}, "mean_difference": -0.83, "mean_absolute_difference_as_percent_of_the_mean_size": 19.5, "mean_absolute_difference_in_changes_between_members_as_percent_of_their_mean_size": 3.9}}}, {"quantity": "the mean of the two charges' relaxation energies, in eV", "methods_and_checks": ["DFT, in supercells of 120 to 224 sites, with the screened hybrid HSE06, r²SCAN with 1/ε∞ of exact exchange (DD-r²SCAN), the middle-range hybrid HISS and plain r²SCAN. Each has its own band edges and its own curves, along the line between the two charges' minima. A small v is a vacancy. These missed their lab check: 20 in HSE06, mostly in GaN, were too large by 0.17 eV on average (53% of their mean), as an offset and not a factor, though changes within a host were good to 28%."], "members": [{"member": "F_O–v_Hf", "note": "It lies on site 2 of O's 2 kinds (3 Hf at a mean 2.08 Å in the crystal). -2 is never the stable charge. Its own record has further notes. r²SCAN's rests on an extended curve.", "HSE06": 1.47, "DD-r²SCAN": 1.56, "HISS": 1.66, "r²SCAN": 1.19}, {"member": "F_O–Nb_Hf", "note": "It lies on site 1 of O's 2 kinds (4 Hf at a mean 2.20 Å in the crystal). -2 is never the stable charge. Its own record has further notes. In F_O–Nb_Hf(-2), F has left its site. In F_O–Nb_Hf(-3), F has left its site. r²SCAN's rests on an extended curve.", "HSE06": 0.79, "DD-r²SCAN": 0.83, "HISS": 0.85, "r²SCAN": 0.71}, {"member": "Ba_Hf–F_O", "note": "It lies on site 2 of O's 2 kinds (3 Hf at a mean 2.08 Å in the crystal). -2 is never the stable charge. Its own record has further notes. In Ba_Hf–F_O(-2), F has left its site. In Ba_Hf–F_O(-3), F has left its site.", "HSE06": 0.83, "DD-r²SCAN": 0.86, "HISS": 0.9, "r²SCAN": 0.72}], "agreement": {"margin": 0.03, "all methods": {"on_each_member's_sign": {"agree": 3, "disagree": 0}, "on_each_pair's_order": {"agree": 2, "disagree": 0, "too_close_to_tell": 1}}, "DD-r²SCAN against HSE06": {"on_each_member's_sign": {"agree": 3, "disagree": 0}, "on_each_pair's_order": {"agree": 2, "disagree": 0, "too_close_to_tell": 1}, "mean_difference": 0.0533, "mean_absolute_difference_as_percent_of_the_mean_size": 5.2, "mean_absolute_difference_in_changes_between_members_as_percent_of_their_mean_size": 8.8}, "HISS against HSE06": {"on_each_member's_sign": {"agree": 3, "disagree": 0}, "on_each_pair's_order": {"agree": 3, "disagree": 0}, "mean_difference": 0.107, "mean_absolute_difference_as_percent_of_the_mean_size": 10.4, "mean_absolute_difference_in_changes_between_members_as_percent_of_their_mean_size": 19.1}, "r²SCAN against HSE06": {"on_each_member's_sign": {"agree": 3, "disagree": 0}, "on_each_pair's_order": {"agree": 2, "disagree": 0, "too_close_to_tell": 1}, "mean_difference": -0.157, "mean_absolute_difference_as_percent_of_the_mean_size": 15.2, "mean_absolute_difference_in_changes_between_members_as_percent_of_their_mean_size": 29.4}}}, {"quantity": "the classical barrier to capturing an electron, in eV, where the level is in the gap and the curves give one under 2.5", "methods_and_checks": ["DFT, in supercells of 120 to 224 sites, with the screened hybrid HSE06, r²SCAN with 1/ε∞ of exact exchange (DD-r²SCAN), the middle-range hybrid HISS and plain r²SCAN. Each has its own band edges and its own curves, along the line between the two charges' minima. A small v is a vacancy. These missed their lab check: half of 16 in HSE06 were 0.12 to 2.3 eV where the measured activation energy is under 0.09, so a high one doesn't show that the real capture is slow."], "members": [{"member": "F_O–v_Hf", "note": "It lies on site 2 of O's 2 kinds (3 Hf at a mean 2.08 Å in the crystal). -2 is never the stable charge. Its own record has further notes."}, {"member": "F_O–Nb_Hf", "note": "It lies on site 1 of O's 2 kinds (4 Hf at a mean 2.20 Å in the crystal). -2 is never the stable charge. Its own record has further notes. In F_O–Nb_Hf(-2), F has left its site. In F_O–Nb_Hf(-3), F has left its site.", "DD-r²SCAN": 0.03}, {"member": "Ba_Hf–F_O", "note": "It lies on site 2 of O's 2 kinds (3 Hf at a mean 2.08 Å in the crystal). -2 is never the stable charge. Its own record has further notes. In Ba_Hf–F_O(-2), F has left its site. In Ba_Hf–F_O(-3), F has left its site.", "DD-r²SCAN": 0.04}]}]}